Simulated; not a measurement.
{"formula": "YAgTe2", "space_group": "P3m1", "property": "surface energy and band edges", "of": {"face": "(0 0 0 1)", "terminations": ["half a plane of Ag, with Te at 1.12 Å beneath it as cut", "half a plane of Ag, with Te at 2.73 Å beneath it as cut"]}, "method": {"name": "r²SCAN+rVV10 on a slab", "program": "dft"}, "notes": ["The cut leaves half of one plane on each side, and a face that ends in a whole plane can have very different values.", "The cut breaks 11.6 Ag–Te (2.74 to 2.81 Å) bonds per nm², for the two new faces together.", "The slab's two sides differ, so its energy and stress are their means, and any pair of numbers is in the order of the terminations.", "The slab is bare and stoichiometric. A learned potential (PET-OMat) chose its cut.", "The values leave out spin–orbit coupling.", "The remaining notes are on the crystal's structure and ground state.", "r²SCAN+rVV10 puts Cu's and Ag's filled d levels too high, so such a compound's gap is typically 0.6 to 1.1 eV too narrow, and can close.", "With spin–orbit coupling a gap in r²SCAN+rVV10 is usually too narrow, so it needn't be nearer the real one than the gap without."], "caution": "Some of these results are doubtful; see the notes after them.", "values": {"mean_surface_energy_J_per_m2": null, "ionisation_energy_eV": null, "electron_affinity_eV": null}, "structure": {"cell": {"a": 4.459, "c": 7.276}, "sites": [["Ag", "1a", 0, 0, 0], ["Y", "1b", "1/3", "2/3", 0.4011], ["Te", "1a", 0, 0, 0.6241], ["Te", "1c", "2/3", "1/3", 0.1536]], "relaxed_in": "r²SCAN+rVV10", "starting_structure": "a calculated one from the Alexandria database", "slab": {"atoms": 24, "thickness_A": 21.8, "surface_cell": {"a": 4.46, "b": 7.72, "gamma": 90.0}}}, "ground_state": {"method": "r²SCAN+rVV10", "program": "dft", "energy_above_hull_meV_per_atom": 31, "magnetic_order": "none"}, "notes_on_the_results": {"notes": ["As cut, the slab has an electric field inside, from a polar cut or from charge that passes between its sides, and it wasn't relaxed. Another termination of this face needn't have one. Such a field tilts a slab's levels, and makes its energy depend on its thickness. So its figures are unreliable, and none is given as a value.", "The remaining notes are on the crystal's structure and ground state.", "Another structure of this formula, one from the Materials Project in space group P-42_1m, lies 29 meV per atom below the crystal."], "on_the_method": {"known_error": "None applies, since it gives no value."}}, "run_times": {"this_property": ["The learned potential PET-OMat, first guess at the structure, which DFT may not use (4 atoms): 8 s on 4 vCPUs (AMD EPYC).", "The learned potential PET-OMat, screening and relaxations of candidate slabs, 5 runs (at most 128 atoms): from 33 s (1 face) to 3.0 min (12 faces) on 16 vCPUs, summing to 6.3 min.", "r²SCAN+rVV10 single point, 11 runs: from 14 s (32 atoms, 10 k-points, cell with vacuum) to 2.5 min (24 atoms, 104 k-points, cell with vacuum) on 16 vCPUs, summing to 7.6 min.", "r²SCAN+rVV10 single point, 8 runs: from 7 s (4 atoms, 100 k-points) to 67 s (4 atoms, 1,768 k-points) on 4 vCPUs, summing to 3.3 min.", "r²SCAN+rVV10 relaxation in a fixed cell, 2 runs (8 k-points, cell with vacuum, 6 steps): 34 s (24 atoms) and 35 s (32 atoms) on 16 vCPUs.", "r²SCAN+rVV10 single point with band energies (32 atoms, 10 k-points, bands at 21 k-points, cell with vacuum): 46 s on 16 vCPUs (AMD EPYC).", "r²SCAN+rVV10 single point with band energies, 2 runs (4 atoms, bands at 1 k-point): 4 s (75 k-points) and 5 s (144 k-points) on 4 vCPUs (AMD EPYC).", "HSE06 single point with band energies (4 atoms, 144 k-points, bands at 1 k-point): 22 s on 16 vCPUs (AMD EPYC).", "HSE06 single point (24 atoms, 6 k-points, cell with vacuum): 48 s on 16 vCPUs (AMD EPYC).", "Together these used 4.8 vCPU-hours.", "These runs were for 5 cuts of its faces together."]}}